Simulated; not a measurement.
{"formula": "LiAg(BF4)2", "space_group": "P-3m1", "property": "band gap under pressure", "method": {"name": "r²SCAN, from cells of slightly less and more volume with the shape and atoms relaxed, at 0 K", "program": "dft", "known_error": "In our tests of r²SCAN on nine mostly stiff crystals without moments, the gap's dE/d ln V was on average 1.0 eV from the measured one and its dE/dP 7 meV per GPa, though a soft crystal's error per GPa can be many times that."}, "notes": ["The remaining notes are on the crystal's structure and ground state.", "r²SCAN puts Cu's and Ag's filled d levels too high, so such a compound's gap is typically 1 to 2 eV too narrow, and can close."], "values": {"gap_slope_with_pressure_meV_per_GPa": 27.0, "gap_slope_with_log_volume_eV": -1.02, "least_direct_gap_slope_with_log_volume_eV": -1.07, "hydrostatic_bulk_modulus_GPa": 37.7}, "structure": {"cell": {"a": 5.011, "c": 6.569}, "sites": [["Li", "1a", 0, 0, 0], ["Ag", "1b", 0, 0, 0.5], ["B", "2d", "1/3", "2/3", 0.2612], ["F", "2d", "1/3", "2/3", 0.473], ["F", "6i", 0.1809, 0.8191, 0.1897]], "relaxed_in": "r²SCAN", "starting_structure": "a calculated one from the Alexandria database"}, "ground_state": {"method": "r²SCAN", "program": "dft", "energy_above_hull_meV_per_atom": 4, "band_gap_eV": 4.64, "magnetic_order": "none"}, "notes_on_the_results": {"notes": ["With 2% less and more volume (steps of 0.02 in ln V), and the shape and atoms relaxed, the pressure changes by +0.80 and −0.71 GPa, which is a bulk modulus of 37.7 GPa. Each 1% of volume changes a by 0.21% and c by 0.58%.", "The r²SCAN gap changes by +21 meV when squeezed and by −20 meV when stretched, so dE/d ln V is −1.02 eV and dE/dP is 27.0 meV per GPa.", "The least direct gap changes by +22 meV when squeezed and by −21 meV when stretched, so its dE/d ln V is −1.07 eV and its dE/dP is 28.4 meV per GPa."]}, "run_times": {"this_property": ["r²SCAN relaxation in a fixed cell, 5 runs (12 atoms, 288 k-points): from 3 s to 7 s (both of those: 1 step) on 16 vCPUs, summing to 24 s.", "r²SCAN single point with band energies, 3 runs (12 atoms, 100 k-points, bands at 24 k-points): 3 s each on 4 vCPUs (AMD EPYC), summing to 9 s.", "Together these used 7.0 vCPU-minutes."]}}